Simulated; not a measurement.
{"formula": "Ca2MnWN4", "space_group": "Pmn2_1", "property": "lattice thermal conductivity", "of": {"temperature_K": 300}, "method": {"name": "the phonons' Boltzmann equation with three-phonon, four-phonon and isotope scattering but none by spins, and wave-like tunnelling between branches, on forces from r²SCAN", "program": "The DFT code, phono3py 4.13 and FourPhonon 1.3, with our own scripts for the force constants", "known_error": "In our test of r²SCAN near 300 K on 44 crystals that are bonded in three dimensions, it lay typically 13% above single crystals' measured values and 50% above polycrystals', and one in ten was off by a factor of 2. None of those was a metal or a magnet, or held hydrogen."}, "notes": ["The crystal is taken as perfectly ordered, and any mixing of its elements on one kind of site, as in a solid solution, would usually lower the conductivity, and greatly if their masses differ widely.", "The conductivity is a mean over directions, for the perfect lattice as it is at 0 K, whether or not that survives to this temperature.", "The force constants were fitted to the forces in 46 randomly displaced supercells, with Born charges found by perturbation theory with PBEsol+U, on the crystal as relaxed in that, with a U of 3.9 eV on Mn and 6.2 eV on W.", "The strongest bonds set the cubic forces' share, which says little of a loosely held atom.", "The carriers' medians are weighted by the heat that each mode carries, and that of the free path needn't be the product of the other two. These medians follow whichever modes still carry the heat, so more scattering can raise them.", "Branches are counted from the lowest at each wavevector.", "The phonons' mesh has 441 wavevectors, and a listed mode's share of the heat is that of all its equivalent wavevectors together. The modes nearest Γ also stand for the longer waves that the mesh misses, so their shares, and those of the lowest frequencies, depend on the mesh.", "Tunnelling between branches is in the conductivity, and is left out of the shares of the heat and of the medians.", "An element's sites are numbered in the order in which the structure lists them.", "The heat capacity and the diffusivity too are the vibrations' alone.", "Wavevectors q are in the reciprocal axes of the conventional cell.", "The values leave out spin–orbit coupling.", "The remaining notes are on the crystal's structure and ground state.", "r²SCAN can choose the wrong magnetic order, or give one to a crystal that really has none."], "caution": "Some of these results are doubtful; see the notes after them.", "values": {"conductivity_W_per_m_K": 9.0, "conductivity_by_axis_W_per_m_K": {"a": 10, "b": 6.6, "c": 10}, "isotopically_pure_conductivity_W_per_m_K": 9.0, "conductivity_in_100_nm_grains_W_per_m_K": 5.4, "conductivity_by_axis_within_one_100_nm_grain_W_per_m_K": {"a": 6.0, "b": 3.8, "c": 6.3}, "frequency_below_which_heat_is_carried_in_100_nm_grains_cm-1": {"50%": 71, "90%": 182}, "percent_of_heat_by_the_lowest_three_branches_in_100_nm_grains": 64, "lattice_thermal_diffusivity_mm2_per_s": 4.3, "isochoric_heat_capacity_MJ_per_m3_K": 2.09, "heat_carriers": {"median_free_path_nm": 61, "median_speed_km_per_s": 2.9, "median_lifetime_ps": 18, "percent_of_heat_capacity_that_carries_half_the_heat": 1.3}, "frequency_below_which_heat_is_carried_cm-1": {"50%": 55, "90%": 144}, "percent_of_heat_by_frequency_cm-1": {"0 to 40": 30, "40 to 60": 26, "60 to 80": 16, "80 to 100": 8, "100 to 120": 5, "120 to 140": 3, "140 to 160": 2, "160 to 180": 2, "180 to 200": 2, "over 200": 4}, "percent_of_heat_by_branch": {"1": 27, "2": 33, "3": 17, "4": 4, "5": 3, "6": 2, "7 to 48": 14}, "modes_that_carry_the_most_heat": [{"branch": 2, "at": "q = (0, 1/7, 0)", "equivalent_wavevectors": 2, "frequency_cm-1": 25, "speed_km_per_s": 3.2, "lifetime_ps": 140, "percent_of_heat": 2.6}, {"branch": 2, "at": "q = (1/7, 0, 0)", "equivalent_wavevectors": 2, "frequency_cm-1": 22, "speed_km_per_s": 3.3, "lifetime_ps": 140, "percent_of_heat": 2.4}, {"branch": 2, "at": "q = (1/7, 1/7, 1/9)", "equivalent_wavevectors": 8, "frequency_cm-1": 36, "speed_km_per_s": 3.0, "lifetime_ps": 50, "percent_of_heat": 2.4}, {"branch": 2, "at": "q = (1/7, 1/7, 0)", "equivalent_wavevectors": 4, "frequency_cm-1": 33, "speed_km_per_s": 3.1, "lifetime_ps": 77, "percent_of_heat": 2.2}, {"branch": 1, "at": "q = (0, 0, 1/9)", "equivalent_wavevectors": 2, "frequency_cm-1": 21, "speed_km_per_s": 3.0, "lifetime_ps": 140, "percent_of_heat": 2.2}, {"branch": 2, "at": "q = (0, 0, 1/9)", "equivalent_wavevectors": 2, "frequency_cm-1": 21, "speed_km_per_s": 3.0, "lifetime_ps": 140, "percent_of_heat": 2.2}, {"branch": 3, "at": "q = (0, 1/7, 1/9)", "equivalent_wavevectors": 4, "frequency_cm-1": 57, "speed_km_per_s": 5.4, "lifetime_ps": 24, "percent_of_heat": 2.0}, {"branch": 1, "at": "q = (0, 1/7, 1/9)", "equivalent_wavevectors": 4, "frequency_cm-1": 22, "speed_km_per_s": 2.9, "lifetime_ps": 75, "percent_of_heat": 1.9}], "heat_capacity_weighted_anharmonic_linewidth_percent_of_frequency": 1.8, "cubic_forces_at_classical_thermal_displacements_percent_of_harmonic": 15, "four_phonon_percent_of_heat_carrying_phonons_scattering": 4, "tunnelling_percent_of_conductivity": 3}, "structure": {"cell": {"a": 7.095, "b": 6.337, "c": 5.435}, "sites": [["Ca", "4b", 0.2475, 0.1811, 0], ["Mn", "2a", 0, 0.3327, 0.4887], ["W", "2a", 0, 0.6608, 0.9772], ["N", "2a", 0, 0.3939, 0.119], ["N", "2a", 0, 0.628, 0.6397], ["N", "4b", 0.2266, 0.8079, 0.0504]], "relaxed_in": "r²SCAN", "starting_structure": "a calculated one from the Alexandria database"}, "ground_state": {"method": "r²SCAN", "program": "dft", "energy_above_hull_meV_per_atom": 21, "magnetic_order": "antiferromagnetic"}, "notes_on_the_results": {"notes": ["The forces are those of the antiferromagnetic state that was calculated, at 0 K. Its spins then have less symmetry than the crystal, so the fit averages the force constants over their domains, and misses the harmonic forces by 0.3%. Heat that the spins carry is left out, and so is their scattering of phonons. That scattering would lower the lattice's part, above all where the spins are disordered. In our test at 300 K, MnF₂, MnO and MnTe, and NiO and Fe₂O₃ with a U, came out at 0.7 to 1.4 times their measured conductivities, but Cr₂O₃ at 3.4 times.", "The conductivity would be 4% higher without four-phonon scattering, and 4% lower in the relaxation-time approximation.", "Our own correction for the longest sound waves, which phono3py's mesh samples poorly, gives 12% of the conductivity.", "The grains' walls are taken to scatter every phonon. The conductivity in grains includes 0.26 W/(m K) of tunnelling, which was calculated again with the walls' scattering added to the modes' widths. The values by axis within one grain include tunnelling.", "Tunnelling isn't calculated again for the mean values without four-phonon scattering and with one isotope of each element, but is held at 0.27 W/(m K).", "By the fitted force constants, the lowest optical mode at Γ is 96 cm⁻¹, moving the atoms mostly along a, with 50% of its kinetic energy on W, 18% on Mn, 17% on Ca and 15% on N (11% on N3); and the lowest mode of the waves that double the cell, at q = (0, 1/2, 0), is 14 cm⁻¹, moving the atoms mostly along a, with 49% of its kinetic energy on W, 21% on Ca, 15% on N and 15% on Mn. Under 40 cm⁻¹ the fit can be off by tens of cm⁻¹, and can hide a weak instability. A mode can be low because its atoms are heavy, so these shares needn't show which atom is held most loosely.", "In its harmonic spectrum, by frozen waves, a mode at Γ or on the zone's boundary is too soft, beside the calculation's noise, to be sure of its frequency or that it's real.", "The remaining notes are on the crystal's structure and ground state.", "Without a U, the gap in r²SCAN of a compound with moments on an open d shell can be several times too narrow."]}, "run_times": {"this_property": ["Drawing of randomly displaced supercells: 3 s on 4 vCPUs (AMD EPYC).", "r²SCAN single point, 50 runs (spin-polarised): from 17 s (96 atoms, 2 k-points) to 95 s (160 atoms, 4 k-points) on 16 vCPUs (AMD EPYC), summing to 40 min.", "PBEsol+U single point (32 atoms, 3×3×3 k-mesh, spin-polarised): 31 s on 4 vCPUs (AMD EPYC).", "PBEsol+U single point (32 atoms, 90 k-points, spin-polarised): 41 s on 16 vCPUs (AMD EPYC).", "PBEsol+U relaxation (32 atoms, 3×3×3 k-mesh, spin-polarised, 7 steps): 29 s on 16 vCPUs (AMD EPYC).", "PBEsol+U single point with band energies, 4 runs (32 atoms, 90 k-points, spin-polarised): from 58 s (bands at 15 k-points) to 1.9 min (bands at 74 k-points) on 16 vCPUs (AMD EPYC), summing to 5.0 min.", "PBEsol+U DFPT permittivity and Born charges with their ground state (32 atoms, 36 k-points, further k-points of its own for the field's response, spin-polarised): 2.8 min on 16 vCPUs (AMD EPYC).", "phono3py and FourPhonon, phonon Boltzmann transport with three-phonon scattering and randomly sampled four-phonon processes, after a fit of force constants to given forces (16 atoms, 441 three-phonon q-points): 3.8 min on 16 vCPUs (AMD EPYC).", "Together these used 14 vCPU-hours."]}}